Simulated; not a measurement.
{"material": "Ir on N-terminated diamond(001)", "family": "contacts to diamond", "design": {"semiconductor": "diamond", "face": "(001)", "contact": "Ir", "termination": "N"}, "name": "Ir on N-terminated diamond(001)", "semiconductor": "diamond", "semiconductor_face": "(001)", "contact": "Ir", "contact_structure": "fcc", "contact_space_group": "Fm-3m", "spin": "none, so any magnetic order is left out", "terminating_element": "N", "segregated_element": null, "method": "Periodic cells of alternating semiconductor and contact, each with two interfaces and its own orientation of the contact, which takes the strain. The learned potential PET-MAD chose each cell's endings and arrangement. Our DFT code then relaxed all but the semiconductor's middle in r²SCAN (PAW, 480 eV). A barrier joins r²SCAN's Fermi level to the bulk's HSE06 band edges through the electrostatic potential in that middle, with spin–orbit coupling in the valence edge. It and the interface energy are means of the cell's two interfaces. The interface energy is against the bulk semiconductor and the strained contact, whose strain energy is the learned potential's, at the chemical potentials given, which are in the middle of any range that is left free, and against the pure element for any added atoms. That with no reservoir has each cell at the potentials that favour it least, of those that the two crystals allow. A relaxation has settled once its forces are under 0.12 eV/Å and the next step promises under 0.03 eV, or once they are under 0.35 eV/Å and two steps have gained under 0.03 eV.", "check_against_measurements": {"summary": "This method failed its comparison with measurements on such contacts. Against published hole barriers of 38 contacts on bare or terminated diamond, it was 0.62 eV off (root mean square), and 0.31 eV too high on average. The difference between two contacts or terminations was 0.66 eV off, which ties with the 0.67 eV of predicting none. Compounds and interface energies are unchecked. That comparison came before terminated faces were made to keep their order, and a rerun of most of those cases was no better. The calculated gap is 5.30 eV, against a measured 5.47 (as quoted by Baumann and Nemanich, Journal of Applied Physics 83, 2072, 1998). So these values are this method's, and aren't known to be a real contact's.", "properties": {}}, "notes": ["every interface is clean and at 0 K; the search lets the outer 3 to 4 Å of each crystal mix, which for a reactive metal can take up most or all of the contact, as that may be only 11 Å thick", "the search is short and can miss the lowest arrangement, and the barriers have no image lowering or band bending", "the k-mesh is shifted to leave out the zone's centre, so states at a band's very edge aren't sampled; a negative barrier means that the Fermi level lies in the band, and its size is rough", "VASP supplied the band edges' small steps from the k-mesh to the true extrema, and the spin–orbit shift", "each face has one terminating atom for each of its outer atoms, and the search favoured arrangements that keep that layer on it under the contact"], "electron_barrier_eV": 3.24, "hole_barrier_eV": 2.06, "hse06_band_gap_eV": 5.3, "interface_energy_J_per_m2": 5.25, "interface_energy_with_no_reservoir_J_per_m2": 5.25, "values_are": "means over the cells", "cells_without_a_result": 0, "barrier_standard_error_eV": 0.12, "barrier_standard_error_is": "from the 0.17 eV by which such a contact's cells usually scatter", "chemical_potentials_against_the_elements_eV": {"C": 0.0, "Ir": 0.0}, "cells": [{"contact_face": "(100)", "contact_strains_percent": [-1.8, -1.8], "area_angstrom2": 57.1, "formula": "C189Ir54N18", "electron_barrier_eV": 3.12, "hole_barrier_eV": 2.17, "interface_energy_J_per_m2": 5.24, "rough_electron_barriers_at_the_semiconductors_upper_and_lower_faces_from_the_field_in_its_middle_eV": [3.04, 3.21], "k_mesh": [4, 4, 1], "largest_force_eV_per_angstrom": 0.271, "relaxation_settled": true, "thickest_mixed_layer_angstrom": 0.0, "contact_atoms": 54, "contact_atoms_over_3.6_angstrom_from_the_semiconductors": 40, "structure_from_the_learned_potential": {"lattice_angstrom": [[7.553, 0.0, 0.0], [0.0, 7.553, 0.0], [1.15, 3.215, 34.851]], "species": ["Ir", "Ir", "Ir", "Ir", "Ir", "Ir", "Ir", "Ir", "Ir", "Ir", "Ir", "Ir", "Ir", "Ir", "Ir", "N", "N", "N", "N", "N", "N", "N", "N", "N", "C", "C", "C", "C", "C", "C", "C", "C", "C", "C", "C", "C", "C", "C", "C", "C", "C", "C", "C", "C", "C", "C", "C", "C", "C", "C", "C", "C", "C", "C", "C", "C", "C", "C", "C", "C", "C", "C", "C", "C", "C", "C", "C", "C", "C", "C", "C", "C", "C", "C", "C", "C", "C", "C", "C", "C", "C", "C", "C", "C", "C", "C", "C", "C", "C", "C", "C", "C", "C", "C", "C", "C", "C", "C", "C", "C", "C", "C", "C", "C", "C", "C", "C", "C", "C", "C", "C", "C", "C", "C", "C", "C", "C", "C", "C", "C", "C", "C", "C", "C", "C", "C", "C", "C", "C", "C", "C", "C", "C", "C", "C", "C", "C", "C", "C", "C", "C", "C", "C", "C", "C", "C", "C", "C", "C", "C", "C", "C", "C", "C", "C", "C", "C", "C", "C", "C", "C", "C", "C", "C", "C", "C", "C", "C", "C", "C", "C", "C", "C", "C", "C", "C", "C", "C", "C", "C", "C", "C", "C", "C", "C", "C", "C", "C", "C", "C", "C", "C", "C", "C", "C", "C", "C", "C", "C", "C", "C", "C", "C", "C", "C", "C", "C", "C", "C", "C", "C", "C", "C", "N", "N", "N", "N", "N", "N", "N", "N", "N", "Ir", "Ir", "Ir", "Ir", "Ir", "Ir", "Ir", "Ir", "Ir", "Ir", "Ir", "Ir", "Ir", "Ir", "Ir", "Ir", "Ir", "Ir", "Ir", "Ir", "Ir", "Ir", "Ir", "Ir", "Ir", "Ir", "Ir", "Ir", "Ir", "Ir", "Ir", "Ir", "Ir", "Ir", "Ir", "Ir", "Ir", "Ir", "Ir"], "cartesian_positions_angstrom": [[0.49, 6.838, -14.645], [4.156, 6.848, -14.619], [4.232, 3.131, -14.508], [6.129, 1.177, -14.545], [0.396, 3.123, -14.424], [2.286, 1.356, -14.354], [2.316, 4.987, -14.414], [6.055, 5.027, -14.162], [2.431, 7.058, -12.59], [0.457, 5.043, -12.528], [7.555, 0.33, -12.469], [5.053, 0.052, -12.444], [4.076, 5.032, -12.324], [6.426, 2.636, -12.27], [3.757, 2.327, -12.169], [2.516, 4.997, -10.689], [2.493, 2.474, -10.658], [5.058, 2.53, -10.626], [7.494, 5.085, -10.617], [0.05, 2.568, -10.614], [2.493, 7.482, -10.612], [5.079, 5.041, -10.584], [7.545, 0.068, -10.557], [5.071, 7.548, -10.528], [2.523, 3.763, -9.841], [2.501, 1.232, -9.831], [2.521, 6.253, -9.814], [7.549, 3.798, -9.804], [7.543, 6.322, -9.798], [5.048, 3.801, -9.778], [7.553, 1.307, -9.774], [5.054, 1.255, -9.757], [5.055, 6.286, -9.762], [3.778, 3.762, -8.901], [1.267, 3.787, -8.918], [3.773, 1.249, -8.9], [1.257, 6.281, -8.902], [1.263, 1.268, -8.897], [3.777, 6.278, -8.888], [6.3, 3.789, -8.886], [6.301, 1.282, -8.866], [6.304, 6.302, -8.864], [3.77, 2.506, -8.014], [1.258, 7.55, -8.016], [1.265, 2.527, -8.019], [3.768, 5.025, -8.009], [1.263, 5.032, -8.017], [3.775, 7.544, -8.01], [6.3, 0.009, -7.997], [6.299, 5.039, -7.997], [6.296, 2.534, -7.998], [2.52, 2.521, -7.12], [2.515, 7.56, -7.12], [2.518, 5.032, -7.115], [5.035, 7.552, -7.114], [5.033, 2.521, -7.118], [0.003, 0.006, -7.116], [5.03, 5.033, -7.114], [0.007, 2.525, -7.121], [0.005, 5.038, -7.12], [2.523, 1.263, -6.223], [5.037, 3.778, -6.227], [5.03, 1.26, -6.228], [0.001, 1.267, -6.223], [2.512, 3.777, -6.222], [0.003, 3.781, -6.229], [5.035, 6.293, -6.223], [0.004, 6.296, -6.227], [2.519, 6.297, -6.227], [6.29, 1.265, -5.339], [3.78, 1.261, -5.334], [6.297, 3.779, -5.337], [1.254, 3.778, -5.337], [1.261, 1.261, -5.34], [3.778, 3.779, -5.341], [3.778, 6.298, -5.337], [1.261, 6.293, -5.339], [6.296, 6.296, -5.338], [6.294, 5.038, -4.449], [1.259, 5.036, -4.445], [3.774, 0.001, -4.444], [3.779, 2.523, -4.447], [3.776, 5.036, -4.45], [6.293, 2.522, -4.447], [6.298, 0.003, -4.448], [1.257, 0.001, -4.45], [1.259, 2.518, -4.448], [0.0, 0.0, -3.561], [0.0, 2.518, -3.561], [0.0, 5.036, -3.561], [2.518, 0.0, -3.561], [2.518, 2.518, -3.561], [2.518, 5.036, -3.561], [5.036, 0.0, -3.561], [5.036, 2.518, -3.561], [5.036, 5.036, -3.561], [0.0, 1.259, -2.67], [0.0, 3.777, -2.67], [0.0, 6.294, -2.67], [2.518, 1.259, -2.67], [2.518, 3.777, -2.67], [2.518, 6.294, -2.67], [5.036, 1.259, -2.67], [5.036, 3.777, -2.67], [5.036, 6.294, -2.67], [1.259, 6.294, -1.78], [1.259, 1.259, -1.78], [1.259, 3.777, -1.78], [3.777, 6.294, -1.78], [3.777, 1.259, -1.78], [3.777, 3.777, -1.78], [6.294, 6.294, -1.78], [6.294, 1.259, -1.78], [6.294, 3.777, -1.78], [1.259, 7.553, -0.89], [1.259, 2.518, -0.89], [1.259, 5.036, -0.89], [3.777, 7.553, -0.89], [3.777, 2.518, -0.89], [3.777, 5.036, -0.89], [6.294, 7.553, -0.89], [6.294, 2.518, -0.89], [6.294, 5.036, -0.89], [2.518, 5.036, 0.0], [2.518, 0.0, 0.0], [2.518, 2.518, 0.0], [5.036, 5.036, 0.0], [5.036, 0.0, 0.0], [5.036, 2.518, 0.0], [7.553, 5.036, 0.0], [7.553, 0.0, 0.0], [7.553, 2.518, 0.0], [2.518, 6.294, 0.89], [2.518, 1.259, 0.89], [2.518, 3.777, 0.89], [5.036, 6.294, 0.89], [5.036, 1.259, 0.89], [5.036, 3.777, 0.89], [7.553, 6.294, 0.89], [7.553, 1.259, 0.89], [7.553, 3.777, 0.89], [3.777, 3.777, 1.78], [3.777, 6.294, 1.78], [3.777, 1.259, 1.78], [6.294, 3.777, 1.78], [6.294, 6.294, 1.78], [6.294, 1.259, 1.78], [1.259, 3.777, 1.78], [1.259, 6.294, 1.78], [1.259, 1.259, 1.78], [3.777, 5.036, 2.67], [3.777, 7.553, 2.67], [3.777, 2.518, 2.67], [6.294, 5.036, 2.67], [6.294, 7.553, 2.67], [6.294, 2.518, 2.67], [1.259, 5.036, 2.67], [1.259, 7.553, 2.67], [1.259, 2.518, 2.67], [5.036, 2.518, 3.561], [5.036, 5.036, 3.561], [5.036, 0.0, 3.561], [7.553, 2.518, 3.561], [7.553, 5.036, 3.561], [7.553, 0.0, 3.561], [2.518, 2.518, 3.561], [2.518, 5.036, 3.561], [2.518, 0.0, 3.561], [0.003, 1.256, 4.45], [2.518, 3.777, 4.451], [5.033, 6.292, 4.45], [5.037, 3.78, 4.449], [2.518, 6.295, 4.453], [0.001, 6.294, 4.449], [2.524, 1.257, 4.447], [5.036, 1.258, 4.447], [7.552, 3.778, 4.445], [3.78, 1.254, 5.338], [1.254, 3.779, 5.337], [1.259, 6.292, 5.343], [3.779, 3.78, 5.338], [6.293, 6.29, 5.344], [3.779, 6.296, 5.344], [1.263, 1.259, 5.332], [6.298, 3.78, 5.339], [6.296, 1.258, 5.342], [3.777, 2.517, 6.217], [1.268, 2.514, 6.216], [6.295, 2.521, 6.226], [3.765, 5.038, 6.233], [3.779, -0.001, 6.236], [1.258, 7.554, 6.231], [1.26, 5.037, 6.235], [6.297, 7.55, 6.239], [6.29, 5.034, 6.242], [2.524, 2.516, 7.09], [7.554, 2.512, 7.102], [5.039, 2.514, 7.107], [5.036, 0.006, 7.125], [2.511, 7.556, 7.112], [2.508, 5.039, 7.121], [5.026, 5.028, 7.118], [7.558, -0.008, 7.135], [0.004, 5.034, 7.133], [0.028, 3.763, 8.009], [2.533, 3.76, 7.998], [5.002, 6.294, 8.001], [0.027, 1.263, 8.007], [2.534, 1.276, 8.0], [4.997, 1.274, 8.024], [5.004, 3.76, 8.02], [2.501, 6.302, 8.035], [0.017, 6.29, 8.054], [1.28, 3.71, 8.794], [3.754, 6.299, 8.796], [1.278, 1.31, 8.795], [6.257, 6.294, 8.844], [3.774, 3.767, 8.827], [3.768, 1.282, 8.836], [6.301, 1.275, 8.864], [6.307, 3.769, 8.864], [1.261, 6.297, 8.942], [6.194, 7.542, 10.411], [6.197, 5.05, 10.414], [6.46, 2.519, 10.455], [1.416, 4.552, 10.568], [1.386, 0.442, 10.556], [3.71, 2.562, 10.532], [3.665, 6.306, 10.74], [1.56, 2.51, 12.185], [3.442, 4.396, 12.515], [3.447, 0.663, 12.487], [7.26, 0.681, 12.631], [7.269, 4.366, 12.631], [1.594, 6.298, 12.565], [5.39, 6.304, 12.649], [5.287, 2.527, 12.7], [7.267, 2.53, 14.502], [5.342, 0.646, 14.511], [7.266, 6.295, 14.514], [5.348, 4.408, 14.508], [3.423, 2.53, 14.506], [1.604, 0.655, 14.519], [3.465, 6.304, 14.542], [1.599, 4.398, 14.537], [5.361, 2.531, 16.45], [3.471, 0.641, 16.474], [5.356, 6.302, 16.464], [3.474, 4.409, 16.498], [1.565, 2.518, 16.466], [7.252, 0.625, 16.444], [1.6, 6.291, 16.481], [7.244, 4.421, 16.484], [3.465, 2.511, 18.358], [1.554, 0.603, 18.392], [3.482, 6.329, 18.482], [1.601, 4.435, 18.42], [7.246, 2.506, 18.422], [5.381, 0.642, 18.414], [7.239, 6.312, 18.46], [5.328, 4.423, 18.454]]}, "structure_relaxed_in_r2scan": {"lattice_angstrom": [[7.553, 0.0, 0.0], [0.0, 7.553, 0.0], [1.196, 3.209, 34.864]], "species": ["Ir", "Ir", "Ir", "Ir", "Ir", "Ir", "Ir", "Ir", "Ir", "Ir", "Ir", "Ir", "Ir", "Ir", "Ir", "N", "N", "N", "N", "N", "N", "N", "N", "N", "C", "C", "C", "C", "C", "C", "C", "C", "C", "C", "C", "C", "C", "C", "C", "C", "C", "C", "C", "C", "C", "C", "C", "C", "C", "C", "C", "C", "C", "C", "C", "C", "C", "C", "C", "C", "C", "C", "C", "C", "C", "C", "C", "C", "C", "C", "C", "C", "C", "C", "C", "C", "C", "C", "C", "C", "C", "C", "C", "C", "C", "C", "C", "C", "C", "C", "C", "C", "C", "C", "C", "C", "C", "C", "C", "C", "C", "C", "C", "C", "C", "C", "C", "C", "C", "C", "C", "C", "C", "C", "C", "C", "C", "C", "C", "C", "C", "C", "C", "C", "C", "C", "C", "C", "C", "C", "C", "C", "C", "C", "C", "C", "C", "C", "C", "C", "C", "C", "C", "C", "C", "C", "C", "C", "C", "C", "C", "C", "C", "C", "C", "C", "C", "C", "C", "C", "C", "C", "C", "C", "C", "C", "C", "C", "C", "C", "C", "C", "C", "C", "C", "C", "C", "C", "C", "C", "C", "C", "C", "C", "C", "C", "C", "C", "C", "C", "C", "C", "C", "C", "C", "C", "C", "C", "C", "C", "C", "C", "C", "C", "C", "C", "C", "C", "C", "C", "C", "C", "C", "N", "N", "N", "N", "N", "N", "N", "N", "N", "Ir", "Ir", "Ir", "Ir", "Ir", "Ir", "Ir", "Ir", "Ir", "Ir", "Ir", "Ir", "Ir", "Ir", "Ir", "Ir", "Ir", "Ir", "Ir", "Ir", "Ir", "Ir", "Ir", "Ir", "Ir", "Ir", "Ir", "Ir", "Ir", "Ir", "Ir", "Ir", "Ir", "Ir", "Ir", "Ir", "Ir", "Ir", "Ir"], "cartesian_positions_angstrom": [[0.471, 6.81, -14.657], [4.118, 6.821, -14.617], [4.172, 3.08, -14.565], [6.083, 1.183, -14.548], [0.367, 3.115, -14.469], [2.209, 1.336, -14.306], [2.274, 4.959, -14.406], [6.014, 4.962, -14.329], [2.373, 7.001, -12.611], [0.38, 5.041, -12.572], [7.503, 0.307, -12.491], [5.009, 0.064, -12.459], [4.064, 5.04, -12.358], [6.407, 2.632, -12.273], [3.752, 2.396, -12.177], [2.538, 5.014, -10.687], [2.491, 2.478, -10.671], [5.066, 2.53, -10.641], [7.495, 5.066, -10.646], [0.048, 2.553, -10.633], [2.485, 7.496, -10.628], [5.088, 5.04, -10.606], [7.538, 0.046, -10.566], [5.058, 7.546, -10.536], [2.518, 3.772, -9.852], [2.494, 1.235, -9.842], [2.53, 6.264, -9.826], [7.551, 3.79, -9.818], [7.55, 6.31, -9.812], [5.038, 3.807, -9.796], [7.55, 1.292, -9.79], [5.042, 1.249, -9.775], [5.046, 6.281, -9.782], [3.772, 3.77, -8.914], [1.266, 3.784, -8.921], [3.769, 1.262, -8.91], [1.264, 6.283, -8.909], [1.257, 1.27, -8.902], [3.778, 6.285, -8.894], [6.292, 3.787, -8.899], [6.294, 1.28, -8.882], [6.298, 6.294, -8.884], [3.77, 2.519, -8.017], [1.263, 7.555, -8.024], [1.266, 2.526, -8.02], [3.776, 5.033, -8.013], [1.26, 5.034, -8.019], [3.774, 7.553, -8.017], [6.301, 0.005, -8.005], [6.302, 5.038, -8.005], [6.3, 2.53, -8.001], [2.517, 2.521, -7.121], [2.516, 7.555, -7.122], [2.519, 5.034, -7.122], [5.036, 7.556, -7.12], [5.033, 2.524, -7.12], [0.006, -0.006, -7.12], [5.036, 5.032, -7.117], [0.008, 2.522, -7.118], [0.005, 5.03, -7.118], [2.518, 1.26, -6.233], [5.032, 3.778, -6.226], [5.035, 1.262, -6.231], [0.003, 1.258, -6.235], [2.519, 3.778, -6.231], [0.003, 3.776, -6.227], [5.031, 6.295, -6.23], [0.003, 6.289, -6.23], [2.516, 6.296, -6.234], [6.296, 1.255, -5.344], [3.776, 1.258, -5.342], [6.293, 3.772, -5.341], [1.262, 3.776, -5.34], [1.258, 1.261, -5.346], [3.774, 3.777, -5.338], [3.772, 6.291, -5.341], [1.259, 6.3, -5.342], [6.294, 6.292, -5.344], [6.295, 5.033, -4.452], [1.26, 5.038, -4.452], [3.777, -0.002, -4.451], [3.778, 2.516, -4.45], [3.777, 5.034, -4.447], [6.294, 2.514, -4.45], [6.296, -0.003, -4.45], [1.259, 0.005, -4.45], [1.26, 2.516, -4.45], [0.0, 0.0, -3.561], [0.0, 2.518, -3.561], [0.0, 5.036, -3.561], [2.518, 0.0, -3.561], [2.518, 2.518, -3.561], [2.518, 5.036, -3.561], [5.036, 0.0, -3.561], [5.036, 2.518, -3.561], [5.036, 5.036, -3.561], [0.0, 1.259, -2.67], [0.0, 3.777, -2.67], [0.0, 6.294, -2.67], [2.518, 1.259, -2.67], [2.518, 3.777, -2.67], [2.518, 6.294, -2.67], [5.036, 1.259, -2.67], [5.036, 3.777, -2.67], [5.036, 6.294, -2.67], [1.259, 6.294, -1.78], [1.259, 1.259, -1.78], [1.259, 3.777, -1.78], [3.777, 6.294, -1.78], [3.777, 1.259, -1.78], [3.777, 3.777, -1.78], [6.294, 6.294, -1.78], [6.294, 1.259, -1.78], [6.294, 3.777, -1.78], [1.259, 7.553, -0.89], [1.259, 2.518, -0.89], [1.259, 5.036, -0.89], [3.777, 7.553, -0.89], [3.777, 2.518, -0.89], [3.777, 5.036, -0.89], [6.294, 7.553, -0.89], [6.294, 2.518, -0.89], [6.294, 5.036, -0.89], [2.518, 5.036, 0.0], [2.518, 0.0, 0.0], [2.518, 2.518, 0.0], [5.036, 5.036, 0.0], [5.036, 0.0, 0.0], [5.036, 2.518, 0.0], [7.553, 5.036, 0.0], [7.553, 0.0, 0.0], [7.553, 2.518, 0.0], [2.518, 6.294, 0.89], [2.518, 1.259, 0.89], [2.518, 3.777, 0.89], [5.036, 6.294, 0.89], [5.036, 1.259, 0.89], [5.036, 3.777, 0.89], [7.553, 6.294, 0.89], [7.553, 1.259, 0.89], [7.553, 3.777, 0.89], [3.777, 3.777, 1.78], [3.777, 6.294, 1.78], [3.777, 1.259, 1.78], [6.294, 3.777, 1.78], [6.294, 6.294, 1.78], [6.294, 1.259, 1.78], [1.259, 3.777, 1.78], [1.259, 6.294, 1.78], [1.259, 1.259, 1.78], [3.777, 5.036, 2.67], [3.777, 7.553, 2.67], [3.777, 2.518, 2.67], [6.294, 5.036, 2.67], [6.294, 7.553, 2.67], [6.294, 2.518, 2.67], [1.259, 5.036, 2.67], [1.259, 7.553, 2.67], [1.259, 2.518, 2.67], [5.036, 2.518, 3.561], [5.036, 5.036, 3.561], [5.036, 0.0, 3.561], [7.553, 2.518, 3.561], [7.553, 5.036, 3.561], [7.553, 0.0, 3.561], [2.518, 2.518, 3.561], [2.518, 5.036, 3.561], [2.518, 0.0, 3.561], [-0.002, 1.256, 4.447], [2.518, 3.779, 4.451], [5.038, 6.294, 4.454], [5.036, 3.781, 4.455], [2.515, 6.294, 4.452], [0.003, 6.296, 4.455], [2.517, 1.259, 4.452], [5.034, 1.258, 4.454], [7.556, 3.78, 4.448], [3.775, 1.262, 5.339], [1.256, 3.784, 5.338], [1.259, 6.298, 5.345], [3.775, 3.778, 5.34], [6.296, 6.3, 5.346], [3.776, 6.297, 5.339], [1.254, 1.255, 5.338], [6.302, 3.78, 5.343], [6.298, 1.258, 5.338], [3.778, 2.52, 6.224], [1.259, 2.522, 6.224], [6.295, 2.516, 6.23], [3.777, 5.041, 6.237], [3.771, 0.003, 6.234], [1.257, 7.553, 6.243], [1.261, 5.041, 6.239], [6.292, 7.558, 6.245], [6.3, 5.042, 6.244], [2.522, 2.522, 7.096], [7.55, 2.523, 7.115], [5.04, 2.527, 7.112], [5.024, 0.013, 7.126], [2.515, 7.558, 7.127], [2.513, 5.04, 7.127], [5.035, 5.039, 7.126], [7.553, 0.002, 7.136], [0.012, 5.045, 7.139], [0.033, 3.78, 8.012], [2.531, 3.764, 8.012], [4.994, 6.303, 8.009], [0.039, 1.266, 8.008], [2.534, 1.282, 8.014], [4.991, 1.288, 8.02], [4.993, 3.768, 8.018], [2.503, 6.301, 8.05], [0.03, 6.305, 8.052], [1.275, 3.705, 8.814], [3.759, 6.3, 8.821], [1.278, 1.325, 8.812], [6.263, 6.296, 8.847], [3.77, 3.785, 8.841], [3.767, 1.267, 8.848], [6.3, 1.271, 8.866], [6.302, 3.775, 8.862], [1.268, 6.297, 8.943], [6.214, 7.542, 10.411], [6.222, 5.055, 10.413], [6.427, 2.526, 10.458], [1.454, 4.48, 10.624], [1.387, 0.4, 10.564], [3.682, 2.546, 10.536], [3.67, 6.286, 10.753], [1.596, 2.482, 12.309], [3.447, 4.376, 12.536], [3.455, 0.632, 12.496], [7.269, 0.649, 12.648], [7.263, 4.344, 12.64], [1.617, 6.268, 12.559], [5.405, 6.278, 12.646], [5.316, 2.499, 12.722], [7.266, 2.504, 14.502], [5.354, 0.617, 14.523], [7.277, 6.282, 14.51], [5.369, 4.389, 14.515], [3.436, 2.508, 14.502], [1.61, 0.63, 14.521], [3.468, 6.279, 14.54], [1.594, 4.382, 14.545], [5.37, 2.504, 16.446], [3.475, 0.607, 16.474], [5.368, 6.277, 16.447], [3.477, 4.385, 16.502], [1.584, 2.502, 16.46], [7.257, 0.607, 16.458], [1.598, 6.268, 16.473], [7.252, 4.398, 16.504], [3.486, 2.488, 18.353], [1.566, 0.594, 18.369], [3.482, 6.3, 18.465], [1.614, 4.406, 18.43], [7.252, 2.494, 18.437], [5.386, 0.62, 18.415], [7.253, 6.29, 18.447], [5.338, 4.402, 18.463]]}}, {"contact_face": "(100)", "contact_strains_percent": [3.5, 3.5], "area_angstrom2": 31.7, "formula": "C100Ir26N10", "electron_barrier_eV": 3.36, "hole_barrier_eV": 1.94, "interface_energy_J_per_m2": 5.25, "k_mesh": [6, 6, 1], "largest_force_eV_per_angstrom": 0.319, "relaxation_settled": true, "thickest_mixed_layer_angstrom": 0.0, "contact_atoms": 26, "contact_atoms_over_3.6_angstrom_from_the_semiconductors": 20, "structure_from_the_learned_potential": {"lattice_angstrom": [[2.518, 5.035, 0.0], [-5.035, 2.518, 0.0], [1.247, -1.258, 33.047]], "species": ["Ir", "Ir", "Ir", "Ir", "Ir", "Ir", "Ir", "N", "N", "N", "N", "N", "C", "C", "C", "C", "C", "C", "C", "C", "C", "C", "C", "C", "C", "C", "C", "C", "C", "C", "C", "C", "C", "C", "C", "C", "C", "C", "C", "C", "C", "C", "C", "C", "C", "C", "C", "C", "C", "C", "C", "C", "C", "C", "C", "C", "C", "C", "C", "C", "C", "C", "C", "C", "C", "C", "C", "C", "C", "C", "C", "C", "C", "C", "C", "C", "C", "C", "C", "C", "C", "C", "C", "C", "C", "C", "C", "C", "C", "C", "C", "C", "C", "C", "C", "C", "C", "C", "C", "C", "C", "C", "C", "C", "C", "C", "C", "C", "C", "C", "C", "C", "N", "N", "N", "N", "N", "Ir", "Ir", "Ir", "Ir", "Ir", "Ir", "Ir", "Ir", "Ir", "Ir", "Ir", "Ir", "Ir", "Ir", "Ir", "Ir", "Ir", "Ir", "Ir"], "cartesian_positions_angstrom": [[0.746, 4.429, -12.293], [-1.898, 5.785, -12.294], [-3.241, 3.118, -12.294], [-0.598, 1.764, -12.296], [-1.249, 3.775, -10.725], [1.269, 2.514, -10.58], [-2.506, 1.26, -10.496], [-1.267, 6.324, -8.859], [-1.248, 1.235, -8.851], [1.287, 3.709, -8.814], [-3.783, 3.849, -8.81], [-1.259, 3.778, -8.794], [-3.776, 2.538, -8.058], [1.266, 5.015, -8.057], [-1.248, 2.497, -8.02], [-1.262, 5.063, -8.022], [1.267, 2.521, -7.957], [0.005, 0.001, -7.13], [-2.513, 2.523, -7.127], [0.004, 5.036, -7.125], [-0.001, 2.512, -7.094], [-2.505, 5.044, -7.088], [-2.516, 1.259, -6.237], [-0.006, 3.777, -6.229], [-0.005, 1.257, -6.231], [-2.507, 3.778, -6.229], [-2.508, 6.3, -6.228], [-3.776, 3.774, -5.341], [-1.258, 1.263, -5.339], [1.263, 3.785, -5.342], [-1.255, 6.303, -5.338], [-1.256, 3.774, -5.331], [1.256, 2.522, -4.454], [1.26, 5.04, -4.453], [-1.26, 5.04, -4.45], [-3.777, 2.521, -4.445], [-1.256, 2.519, -4.442], [0.0, 5.036, -3.561], [-2.518, 2.518, -3.561], [-2.518, 5.036, -3.561], [0.0, 0.0, -3.561], [0.0, 2.518, -3.561], [0.0, 6.294, -2.67], [-2.518, 3.777, -2.67], [-2.518, 6.294, -2.67], [0.0, 1.259, -2.67], [0.0, 3.777, -2.67], [1.259, 3.777, -1.78], [-1.259, 1.259, -1.78], [-1.259, 3.777, -1.78], [-1.259, 6.294, -1.78], [-3.777, 3.777, -1.78], [1.259, 5.036, -0.89], [-1.259, 2.518, -0.89], [-1.259, 5.036, -0.89], [-3.777, 2.518, -0.89], [1.259, 2.518, -0.89], [-2.518, 5.036, 0.0], [0.0, 0.0, 0.0], [0.0, 2.518, 0.0], [0.0, 5.036, 0.0], [-2.518, 2.518, 0.0], [-2.518, 6.294, 0.89], [0.0, 1.259, 0.89], [0.0, 3.777, 0.89], [-2.518, 1.259, 0.89], [-2.518, 3.777, 0.89], [-1.259, 3.777, 1.78], [-1.259, 6.294, 1.78], [-3.777, 3.777, 1.78], [1.259, 3.777, 1.78], [-1.259, 1.259, 1.78], [-1.259, 5.036, 2.67], [-3.777, 2.518, 2.67], [1.259, 2.518, 2.67], [1.259, 5.036, 2.67], [-1.259, 2.518, 2.67], [0.0, 2.518, 3.561], [0.0, 5.036, 3.561], [-2.518, 2.518, 3.561], [-2.518, 5.036, 3.561], [0.0, 0.0, 3.561], [-0.003, 1.256, 4.452], [0.001, 3.777, 4.45], [-2.521, 6.294, 4.452], [-2.52, 3.778, 4.456], [-0.007, 6.296, 4.45], [-1.264, 1.26, 5.337], [-1.254, 3.774, 5.343], [-3.783, 3.776, 5.339], [-1.263, 6.292, 5.34], [1.257, 3.778, 5.339], [1.258, 5.037, 6.223], [-1.259, 2.515, 6.238], [-1.262, 5.033, 6.231], [-3.782, 2.521, 6.227], [1.253, 2.516, 6.228], [-2.519, 2.52, 7.118], [-2.528, 5.028, 7.115], [2.51, 5.035, 7.117], [0.006, 5.035, 7.114], [0.0, 2.515, 7.135], [-2.533, 6.287, 7.983], [-2.514, 1.262, 7.977], [-0.008, 1.25, 8.016], [-2.531, 3.775, 8.019], [-0.013, 3.786, 8.012], [-1.261, 6.299, 8.85], [1.252, 3.749, 8.912], [-1.272, 1.275, 8.91], [-1.275, 3.793, 8.951], [-3.782, 3.754, 8.95], [1.244, 5.031, 9.691], [-3.764, 2.45, 9.712], [-1.271, 5.106, 9.705], [-3.777, 5.005, 9.749], [-1.28, 2.537, 9.748], [-0.005, 2.516, 11.388], [-1.26, 6.292, 11.473], [1.253, 5.032, 11.623], [-3.132, 5.537, 13.187], [-0.737, 4.376, 13.188], [-1.909, 2.005, 13.19], [-4.306, 3.166, 13.189], [1.255, 5.031, 15.06], [-1.262, 6.291, 15.131], [-0.002, 2.513, 15.082], [-2.52, 3.771, 15.11], [-3.174, 5.679, 16.971], [-0.608, 4.384, 16.969], [-4.433, 3.16, 16.971], [-1.868, 1.867, 16.969], [-2.517, 3.774, 18.807], [-0.002, 2.515, 18.88], [-1.26, 6.291, 18.83], [1.257, 5.032, 18.859]]}, "structure_relaxed_in_r2scan": {"lattice_angstrom": [[2.518, 5.035, 0.0], [-5.035, 2.518, 0.0], [1.255, -1.258, 32.759]], "species": ["Ir", "Ir", "Ir", "Ir", "Ir", "Ir", "Ir", "N", "N", "N", "N", "N", "C", "C", "C", "C", "C", "C", "C", "C", "C", "C", "C", "C", "C", "C", "C", "C", "C", "C", "C", "C", "C", "C", "C", "C", "C", "C", "C", "C", "C", "C", "C", "C", "C", "C", "C", "C", "C", "C", "C", "C", "C", "C", "C", "C", "C", "C", "C", "C", "C", "C", "C", "C", "C", "C", "C", "C", "C", "C", "C", "C", "C", "C", "C", "C", "C", "C", "C", "C", "C", "C", "C", "C", "C", "C", "C", "C", "C", "C", "C", "C", "C", "C", "C", "C", "C", "C", "C", "C", "C", "C", "C", "C", "C", "C", "C", "C", "C", "C", "C", "C", "N", "N", "N", "N", "N", "Ir", "Ir", "Ir", "Ir", "Ir", "Ir", "Ir", "Ir", "Ir", "Ir", "Ir", "Ir", "Ir", "Ir", "Ir", "Ir", "Ir", "Ir", "Ir"], "cartesian_positions_angstrom": [[0.788, 4.445, -12.208], [-1.961, 5.842, -12.207], [-3.311, 3.109, -12.205], [-0.562, 1.713, -12.214], [-1.261, 3.777, -10.8], [1.254, 2.519, -10.521], [-2.517, 1.259, -10.49], [-1.278, 6.312, -8.864], [-1.241, 1.239, -8.862], [1.264, 3.701, -8.818], [-3.783, 3.856, -8.819], [-1.263, 3.776, -8.834], [-3.78, 2.533, -8.072], [1.265, 5.021, -8.066], [-1.257, 2.505, -8.028], [-1.266, 5.048, -8.029], [1.252, 2.519, -7.958], [0.004, 0.004, -7.141], [-2.523, 2.523, -7.134], [-0.0, 5.034, -7.135], [-0.014, 2.516, -7.087], [-2.514, 5.038, -7.094], [-2.521, 1.262, -6.242], [-0.009, 3.785, -6.224], [-0.007, 1.251, -6.232], [-2.513, 3.772, -6.228], [-2.513, 6.304, -6.24], [-3.779, 3.777, -5.339], [-1.263, 1.257, -5.344], [1.263, 3.783, -5.342], [-1.261, 6.297, -5.344], [-1.263, 3.778, -5.332], [1.258, 2.521, -4.452], [1.256, 5.039, -4.45], [-1.26, 5.04, -4.449], [-3.774, 2.518, -4.453], [-1.258, 2.515, -4.451], [0.0, 5.036, -3.561], [-2.518, 2.518, -3.561], [-2.518, 5.036, -3.561], [0.0, 0.0, -3.561], [0.0, 2.518, -3.561], [0.0, 6.294, -2.67], [-2.518, 3.777, -2.67], [-2.518, 6.294, -2.67], [0.0, 1.259, -2.67], [0.0, 3.777, -2.67], [1.259, 3.777, -1.78], [-1.259, 1.259, -1.78], [-1.259, 3.777, -1.78], [-1.259, 6.294, -1.78], [-3.777, 3.777, -1.78], [1.259, 5.036, -0.89], [-1.259, 2.518, -0.89], [-1.259, 5.036, -0.89], [-3.777, 2.518, -0.89], [1.259, 2.518, -0.89], [-2.518, 5.036, 0.0], [0.0, 0.0, 0.0], [0.0, 2.518, 0.0], [0.0, 5.036, 0.0], [-2.518, 2.518, 0.0], [-2.518, 6.294, 0.89], [0.0, 1.259, 0.89], [0.0, 3.777, 0.89], [-2.518, 1.259, 0.89], [-2.518, 3.777, 0.89], [-1.259, 3.777, 1.78], [-1.259, 6.294, 1.78], [-3.777, 3.777, 1.78], [1.259, 3.777, 1.78], [-1.259, 1.259, 1.78], [-1.259, 5.036, 2.67], [-3.777, 2.518, 2.67], [1.259, 2.518, 2.67], [1.259, 5.036, 2.67], [-1.259, 2.518, 2.67], [0.0, 2.518, 3.561], [0.0, 5.036, 3.561], [-2.518, 2.518, 3.561], [-2.518, 5.036, 3.561], [0.0, 0.0, 3.561], [-0.001, 1.258, 4.451], [-0.011, 3.776, 4.451], [-2.52, 6.293, 4.452], [-2.527, 3.778, 4.455], [-0.004, 6.296, 4.451], [-1.262, 1.259, 5.34], [-1.266, 3.781, 5.345], [-3.785, 3.777, 5.35], [-1.261, 6.293, 5.343], [1.253, 3.777, 5.335], [1.262, 5.033, 6.225], [-1.262, 2.521, 6.23], [-1.261, 5.035, 6.237], [-3.781, 2.517, 6.235], [1.257, 2.52, 6.234], [-2.515, 2.524, 7.126], [-2.525, 5.028, 7.129], [2.509, 5.04, 7.127], [0.01, 5.035, 7.12], [-0.004, 2.522, 7.131], [-2.534, 6.29, 7.99], [-2.514, 1.264, 7.99], [-0.0, 1.259, 8.027], [-2.519, 3.775, 8.032], [-0.003, 3.784, 8.028], [-1.266, 6.297, 8.853], [1.258, 3.759, 8.93], [-1.265, 1.274, 8.924], [-1.266, 3.788, 8.961], [-3.773, 3.761, 8.96], [1.257, 5.036, 9.728], [-3.772, 2.441, 9.714], [-1.272, 5.112, 9.708], [-3.755, 5.011, 9.763], [-1.283, 2.537, 9.761], [-0.003, 2.518, 11.385], [-1.261, 6.292, 11.415], [1.255, 5.035, 11.694], [-3.08, 5.489, 13.105], [-0.793, 4.368, 13.104], [-1.962, 2.063, 13.106], [-4.248, 3.184, 13.1], [1.256, 5.035, 14.936], [-1.263, 6.296, 15.064], [-0.001, 2.516, 14.892], [-2.524, 3.776, 15.052], [-3.25, 5.687, 16.827], [-0.537, 4.38, 16.828], [-4.506, 3.174, 16.833], [-1.794, 1.866, 16.824], [-2.518, 3.778, 18.594], [-0.006, 2.519, 18.725], [-1.263, 6.293, 18.601], [1.25, 5.038, 18.758]]}}], "run_times": ["structure search with the learned potential PET-MAD, 4 runs (136 to 261 atoms): 711 to 1,287 s each on 16 vCPUs (AMD EPYC, Intel Xeon).", "r²SCAN relaxation in our DFT code, 2 runs (136 to 261 atoms): 237 to 365 s each on 16 vCPUs (Intel Xeon).", "r²SCAN single point in our DFT code, 2 runs (136 to 261 atoms): 309 to 2,068 s each on 16 vCPUs (AMD EPYC, Intel Xeon)."]}